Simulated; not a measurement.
{"formula": "RhPO4", "space_group": "Imma", "property": "vacancy", "of": {"defect": "O vacancy", "site": ["O", "16j", 0.2243, 0.1386, 0.5604], "charge": 0}, "method": {"name": "r²SCAN supercell, relaxed in a fixed cell", "program": "dft", "known_error": "In 25 pure metals the vacancy's energy was 0.3 eV from the measured one on average and up to 1.1 eV off, and O's in twelve oxides 0.8 eV and up to 1.9; no alloy or metallic compound was checked, and of magnetic compounds only two oxides, whose O vacancies were 0.3 and 0.9 eV too high."}, "notes": ["It is in a supercell of 108 atoms that repeats every 10.4 Å.", "In the compound the chemical potential of O is at most its element's, and wherever it is lower, the vacancy costs less by as much.", "Only the neutral defect was calculated, though in a crystal with a gap a charged one may cost less.", "An element's sites are numbered in the order in which the structure lists them.", "The remaining notes are on the crystal's structure and ground state.", "In our tests on compounds of Rh, Ir, Pd, Pt or Au with oxygen or a halogen, the gap in r²SCAN was typically 30 to 50% narrower than HSE06's, which may itself be too wide."], "structure": {"cell": {"a": 10.419, "b": 13.165, "c": 6.413}, "sites": [["Rh", "4a", 0, 0, 0], ["Rh", "8g", 0.25, 0.1314, 0.25], ["P", "4e", 0, 0.25, 0.0808], ["P", "8g", 0.25, 0.5758, 0.25], ["O", "8h", 0, 0.1535, 0.9522], ["O", "8i", 0.1223, 0.25, 0.2267], ["O", "16j", 0.1373, 0.0069, 0.2223], ["O", "16j", 0.2243, 0.1386, 0.5604]], "relaxed_in": "r²SCAN", "starting_structure": "a calculated one from the Materials Project"}, "values": {"formation_energy_with_its_atom_put_in_its_element_eV": 3.93, "the_same_with_no_atom_moved_eV": 4.41, "element_as": "O₂ molecules", "change_of_net_moment_muB": 0.0}, "ground_state": {"method": "r²SCAN", "program": "dft", "energy_above_hull_meV_per_atom": 0, "magnetic_order": "none"}, "notes_on_the_results": {"notes": ["Of the sites that DFT relaxed, the cheapest is O4.", "Relaxing moves the nearest atom, P, by 0.27 Å inwards. The distances that shorten by 0.4 Å or more, to under 3.6 Å, are 1 P–Rh from 3.29 to 2.70 Å and 1 O–Rh from 4.02 to 3.58 Å.", "The crystal's gap in r²SCAN is 1.51 eV, and the vacancy leaves no level deep in it, and no free electrons or holes. Its empty levels lie down to about 0.2 eV under the conduction band, and its filled levels lie in the valence band or near it, so any electrons that it frees lie that low, which doesn't rule out a deep donor.", "A learned potential (PET-OMat) gave DFT its first guesses, and found no other low minimum by pushing the atoms around this vacancy. From the undistorted crystal, DFT reached the same energy. Also relaxed: O3, 0.20 eV higher (its largest move is O's 0.30 Å); O1, 0.34 eV higher (its largest move is P's 0.14 Å); O2, 0.45 eV higher (its largest move is P's 0.21 Å)."]}, "run_times": {"this_property": ["The learned potential PET-OMat, relaxations of a supercell with a vacancy (107 atoms, 4 defect positions): 2.1 min on 16 vCPUs (AMD EPYC).", "r²SCAN relaxation in a fixed cell, 7 runs (9 k-points): from 37 s (107 atoms, 6 steps) to 80 s (107 atoms, 7 steps) on 16 vCPUs (AMD EPYC), summing to 6.7 min.", "r²SCAN single point, 17 runs (107 atoms): from 24 s (9 k-points) to 80 s (9 k-points, spin-polarised) on 16 vCPUs (AMD EPYC), summing to 16 min.", "r²SCAN single point, 2 runs (36 atoms): 17 s (3×3×3 k-mesh) and 20 s (48 k-points) on 4 vCPUs (AMD EPYC).", "Together these used 6.8 vCPU-hours.", "Its runs, timed or not, include those on the perfect crystal, but not any shared ones behind its element's energy."]}}